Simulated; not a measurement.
{"fragment": "HCN", "formula": "CHN", "covered_by": "CH*, 10 in the cell, or 9.8 a nm²", "face": "Ru(0001)", "about": "Part of a network of reactions for the thermal atomic layer deposition of Ru on itself. The slab was cut from the crystal at rev-vdW-DF2's lattice (a = 2.711, c = 4.276 Å), and is 6.4 Å thick, with its lowest 50% of atoms held. In rev-vdW-DF2's tests of this slab with Cl, CO and an adatom, a finer k-mesh than the energies' moved an energy of adsorption by up to 0.01 eV (0.5%), a wider cell (where the site was the same) by 0.01 eV (0.6%), and more held layers by 0.07 eV (3.3%), where the percentages are of those energies' mean size.", "method": "Plane-wave PAW DFT in our DFT code. rev-vdW-DF2 made the structures and vibrations, from starts that learned potentials proposed, and r²SCAN+rVV10, optB88-vdW and RPBE are single points on those structures. optB88-vdW is close kin to rev-vdW-DF2, so their agreement shows little. RPBE has no dispersion, so it binds large fragments too weakly, to the slab and to each other. A star marks what is adsorbed. Energies are electronic, with no zero-point energy unless they say so. PET-MAD ran with D3 dispersion. The slab is Ru64, with its lowest 32 atoms held, in a cell of 1.02 nm² by 22.5 Å, with a dipole correction. Its k-mesh is 2×2 shifted for structures and 3×3 shifted for energies, which are extrapolated from a Gaussian smearing of 0.2 eV. Each energy had a search for lower electronic states. rev-vdW-DF2's also tested for a magnet, and the other methods have spin only where it found one. In a bond or a structure the slab's atoms are marked (s) and the layer's (l), and z is from the slab's highest atom under the layer alone. Atoms count as bonded within 1.22 times the sum of their covalent radii plus 0.1 Å, and hollows of different stacking aren't told apart. Wavenumbers are with the slab held still, so by the reduced mass the stretch of a bond to one of its atoms is too low, by up to about half where that atom is much the lighter. The layer is held still too, so the stretch of a heavy atom's bond to one of its light atoms can be several times too low. The layer's copies are spectators, and whatever the equation names is added to them. Every structure has that same count, which stay whole on the slab but are arranged anew, and its energy is taken against the layer alone, as its own search arranged it, which needn't be the lowest way. What is added can squeeze the spectators into the rest of a small cell, which can cost more than on a wide face at this coverage. Only a metal atom that is added, bare or in a complex, may bond to spectators, and not if one of its ligands is their like. Any other bond to one counts as another species, and so as another step. Whether such a layer would form, or last at a process's temperature, isn't tested here.", "the_layer_alone_in_rev-vdW-DF2": {"copies_by_their_bonds": {"C to 3 Ru": 10}}, "known_errors": ["Against 9 binding energies of H, O and small molecules on Ru, Rh and Ir, derived from measurements, the mean absolute error was 0.33 eV (29% of the mean size) in rev-vdW-DF2, 0.49 (43%) in r²SCAN+rVV10, 0.33 (29%) in optB88-vdW and 0.29 (25%) in RPBE. In rev-vdW-DF2, all of them were too strong. RPBE's error is mostly that of NH₃ and two alkanes, which it binds too weakly or not at all. In rev-vdW-DF2, 7 differences between them of over 0.2 eV (0.61 on average) were 25% off, and 100% had the right sign. So rev-vdW-DF2 missed our pass mark (0.2 eV and 25%, with differences under 50% off and 85% right in sign). Trends between faces are barely tested. No measured case had a halogen, a precursor or a large ligand, or was on Mo or a compound.", "That check is of clean faces. Among spectators only two values were checked, water's binding among O on Ru and CO's barrier to burning among O on Rh (with 0.44 of a layer, against the measured 0.5), and the mean absolute error was 0.18 eV (20% of the mean size) in rev-vdW-DF2, 0.33 (37%) in r²SCAN+rVV10, 0.18 (21%) in optB88-vdW and 0.27 (30%) in RPBE. These are too few for a pass.", "A lower arrangement may exist. A fragment that is no step's reactant has seldom had such a start.", "Of 161 random states and tops on covered faces, a search twice as long from another seed found one lower by over 0.1 eV for 29 (18%), by 1.12 eV at most, and only a higher one for 25. It found one for 1 of the 2 that had none.", "In 14 random cases with no spin in the narrower cells, VASP's r²SCAN+rVV10 gave the saddles' heights over their two ends within 0.008 eV of this program's on average (1.0% of their mean size), and 0.04 eV at worst."], "search": "The learned potential PET-MAD relaxed 56 starts, and then 32 changes to the lowest. Some were set aside, as two spectators came within bonding distance (2 starts). Another learned potential relaxed the lowest again. DFT relaxed 5 of the proposed structures.", "reaction": "HCN(g) → HCN*", "its_energy_eV": {"covered": {"rev-vdW-DF2": -1.41, "r²SCAN+rVV10": -1.57, "optB88-vdW": -1.28, "RPBE": -0.53, "range": "1.04 eV, 87% of their mean size (0.29 eV without RPBE)", "signs": "agree"}, "clean": {"rev-vdW-DF2": -2.05, "r²SCAN+rVV10": -2.3, "optB88-vdW": -1.86, "RPBE": -1.21}}, "rise_from_the_clean_face_eV": {"rev-vdW-DF2": 0.64, "r²SCAN+rVV10": 0.73, "optB88-vdW": 0.58, "RPBE": 0.68, "range": "0.15 eV, 23% of their mean size (0.15 eV without RPBE)", "signs": "agree"}, "in_rev-vdW-DF2": {"bonded": "C to 2 Ru; N to 2 Ru", "bonded_on_the_clean_face": "C to 3 Ru; N to 3 Ru", "bonds_to_the_slab_Å": {"C1–Ru(s)": [2.08, 2.16], "N3–Ru(s)": [2.0, 2.22]}, "own_bonds_Å": {"C1–H2": 1.1, "C1–N3": 1.32}, "bader_charge_e": -0.65, "bader_charges_e": {"C1": 0.28, "H2": 0.06, "N3": -0.98}, "work_function_eV": {"the_layer_alone": 4.29, "with_it": 4.24}, "wavenumbers_cm-1": "211 255 339 450 564 778 1097 1248 2937", "to_the_nearest_spectators_Å": ["C1–C(l) 2.80", "C1–C(l) 3.01", "N3–C(l) 3.31"], "structure_Å": "C1 0.00 0.00 1.57; H2 0.50 -0.32 2.49; N3 -0.66 1.15 1.50; Ru(s) -0.35 -1.20 -0.09; Ru(s) 0.93 1.10 -0.05; Ru(s) -1.70 1.06 -0.21; C(l) -0.21 -2.76 1.16; C(l) 2.36 1.83 1.19; C(l) -1.83 4.23 1.19"}, "run_times": ["a search for a fragment's layers with the learned potential PET-MAD (104 atoms): 704 s on 16 vCPUs (AMD EPYC).", "anneals by molecular dynamics, and relaxations with a learned potential, and not DFT (84 atoms): 109 s on one shared H100.", "relaxations with a learned potential, and not DFT, 2 runs (84 to 87 atoms): 1 s each on one shared H100.", "rev-vdW-DF2 relaxation of a slab in our DFT code, 9 runs (84 to 87 atoms): 39 to 194 s each on 16 vCPUs (AMD EPYC, Intel Xeon).", "rev-vdW-DF2 single point on a slab in our DFT code, with a search for lower electronic states, 3 runs (84 to 87 atoms): 26 to 523 s each on 16 vCPUs (AMD EPYC, Intel Xeon).", "a search for a fragment's poses with the learned potential PET-MAD (67 atoms): 75 s on 16 vCPUs (AMD EPYC).", "a search for a fragment's poses among spectators with the learned potential PET-MAD (87 atoms): 175 s on 16 vCPUs (AMD EPYC).", "r²SCAN+rVV10 single point on a slab in our DFT code, with a search for lower electronic states, 2 runs (84 to 87 atoms): 123 to 337 s each on 16 vCPUs (AMD EPYC, Intel Xeon).", "optB88-vdW single point on a slab in our DFT code, with a search for lower electronic states, 2 runs (84 to 87 atoms): 40 to 216 s each on 16 vCPUs (AMD EPYC, Intel Xeon).", "RPBE single point on a slab in our DFT code, with a search for lower electronic states, 2 runs (84 to 87 atoms): 27 to 185 s each on 16 vCPUs (AMD EPYC, Intel Xeon).", "rev-vdW-DF2 force constants of an adsorbate by finite differences in our DFT code (87 atoms): 225 s on 16 vCPUs (AMD EPYC)."]}